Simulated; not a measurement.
{"formula": "V4Rh5In", "space_group": "P4/mmm", "property": "optical response and colour of a metal", "method": {"name": "r²SCAN", "program": "dft", "known_error": "In our tests on 21 metals, its reflectance near 633 nm missed the measured one by 4 percentage points in the median, but by 19 to 28 in copper, TiN and AuAl₂, and in an earlier test by 38 in VN."}, "notes": ["The spectrum is that of independent particles, without local fields or spin–orbit coupling. The free electrons' damping isn't calculated, but taken as 0.1 eV. The transitions between bands are smeared by 0.1 eV, and their lifetimes, which would smooth peaks and dips, are left out.", "A reflectance is a flat surface's at normal incidence, and the colour is that of its mirror reflection in daylight. They and ε are means over polarisations. The film is free-standing and has that mean ε, and the sunlight is AM1.5G. The sphere is far smaller than the wavelength, and a value for a range is a mean over photon energy.", "These are the figures of the magnetic order that is given, and can change much with that order. The plasma energy and colour can be far off if the moments are false.", "The lowest plasmon is taken as the first energy at which ε₁ rises through zero with an ε₂ under 2, or under 5 if that zero is sharp. The strongest peak of energy loss can lie far higher. Over 8 eV ε₁ often grazes zero, so the plasmon can be many eV wide, and another zero could have counted. Its energy hasn't been tested against measurement.", "The remaining notes are on the crystal's structure and ground state.", "r²SCAN can give a metal moments that are too large, or that the real one lacks, and can choose the wrong order."], "caution": "The crystal's structure or ground state is in some doubt; see the notes after the results.", "values": {"unscreened_plasma_energy_of_free_electrons_eV": 4.1, "least_unscreened_plasma_energy_over_polarisations_eV": 3.1, "polarisation_of_plasmon_and_onset": "across c", "lowest_plasmon_eV": 11.31, "interband_onset_eV": null, "reflectance_percent": {"450 nm": 63, "550 nm": 64, "633 nm": 62, "650 nm": 62}, "permittivity_at_633_nm": {"ε1": 1.0, "ε2": 35}, "interband_ε2": {"0.5 eV": 67, "0.75 eV": 51, "1 eV": 47, "1.25 eV": 47, "1.5 eV": 42, "2 eV": 35, "3 eV": 22, "5 eV": 8.9}, "colour_CIELAB": {"L*": 83, "a*": -1, "b*": 0, "C*": 1}, "sunlight_absorbed_by_an_opaque_piece_percent": 36, "daylight_through_a_10_nm_film_percent": 12, "width_of_hyperbolic_range_eV": 0.0, "absorption_of_a_small_sphere_in_water_um2_per_um3": {"400 to 700 nm": 9.1, "700 to 1350 nm": 3.1}, "mean_interband_ε2_from_800_to_2500_nm": 50}, "structure": {"cell": {"a": 2.815, "c": 17.939}, "sites": [["V", "2g", 0, 0, 0.0983], ["V", "2g", 0, 0, 0.2947], ["Rh", "1c", 0.5, 0.5, 0], ["Rh", "2h", 0.5, 0.5, 0.1948], ["Rh", "2h", 0.5, 0.5, 0.3859], ["In", "1b", 0, 0, 0.5]], "relaxed_in": "r²SCAN", "starting_structure": "a calculated one from the Alexandria database"}, "ground_state": {"method": "r²SCAN", "program": "dft", "energy_above_hull_meV_per_atom": 49, "magnetic_order": "antiferromagnetic", "kind_of_order_is_decided_in_this_method": false}, "notes_on_the_results": {"notes": ["The free electrons' plasma energy is 4.10 eV (4.5 across c and 3.1 along c). The plasmon is given for light polarised across c, where the crystal conducts best. That polarisation's ε₁ first rises through zero at 0.73 eV, but with an ε₂ of 56 that is too damped to count as a plasmon. The lowest zero that is sharp, or has little loss, is the plasmon at 11.31 eV.", "For light polarised across c, the ε₂ of the transitions between bands is already over 1 at 0.3 eV, the lowest energy that is looked at, so no onset is given. A clear window, in which it stays under 1 just above the plasmon, is looked for only where the plasmon lies under 5 eV.", "At 633 nm, by axis, ε is −0.20 + 37i across c and 3.5 + 31i along c. Depending on the polarisation, it reflects 63% across c and 59% along c, a contrast of 4 points.", "The absorption of a small sphere of it in water has no strong, clear peak between 0.5 and 5 eV, but rises to 53 μm² per μm³ by 5 eV. The sphere's plasmon needs ε₁ near −3.5 and a small ε₂.", "From 1.82 eV to 2.30 eV, ε₁ is negative for one polarisation and positive for another, and that is the widest of several such stretches. But to count as hyperbolic it has to be larger in size than ε₂ in both, and no such range is 0.05 eV wide. Within that stretch it comes nearest at 2.15 eV, where ε is −2.8 + 37i across c and 2.3 + 33i along c.", "The remaining notes are on the crystal's structure and ground state.", "The magnetic order is undecided, since the lowest states are too close to rank with confidence."]}, "run_times": {"this_property": ["r²SCAN single point with independent-particle optics (10 atoms, 1,024 k-points, 512-point k-mesh for the optics, 167 bands, k·p interpolation between the k-points, spin-polarised): 1.9 min on 16 vCPUs (AMD EPYC)."]}}